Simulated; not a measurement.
{"formula": "Ga2O3", "space_group": "C2/m", "property": "the elastic constants, and the bulk, shear and Young's moduli, in HSE06+D3", "method": {"name": "small strains in HSE06, starting from the crystal as relaxed in HSE06+D3", "program": "dft", "run_in": "HSE06+D3", "as_run": ["The DFT code strained the relaxed crystal in HSE06+D3. Its stresses are corrected for a coarse k-mesh by runs of r²SCAN+rVV10."], "in_general": "The crystal is relaxed in HSE06, with D3 dispersion if its ground state is in HSE06+D3 or has layers, chains or molecules, and strained slightly along each independent direction, in its magnetic order. Each cell's atoms are relaxed on a coarse k-mesh, and r²SCAN's change of stress on a fine one corrects for that, except in magnetic, correlated or nearly gapless insulators. The moduli are Hill's means at 0 K. The DFT code relaxes the crystal and each strained cell's atoms, and gives the stresses. Our own scripts combine them and fit the constants."}, "notes": ["The DFT code strained the relaxed crystal in HSE06+D3. Its stresses are corrected for a coarse k-mesh by runs of r²SCAN+rVV10."], "structure": {"cell": {"a": 12.171, "b": 3.024, "c": 5.779, "beta": 103.82}, "sites": [["Ga", "4i", 0.0908, 0, 0.2951], ["Ga", "4i", 0.3411, 0, 0.1856], ["O", "4i", 0.1652, 0, 0.6092], ["O", "4i", 0.173, 0, 0.0628], ["O", "4i", 0.4963, 0, 0.7556]], "relaxed_in": "HSE06+D3", "starting_structure": "a measured one from the Crystallography Open Database"}, "values": {"bulk_modulus_in_HSE06+D3_in_GPa": 188, "shear_modulus_in_HSE06+D3_in_GPa": 82, "Young's_modulus_in_HSE06+D3_in_GPa": 214}, "notes_on_the_results": {"notes": ["Elastic constants in GPa (atoms relaxed under strains of about 1%, x along a and y in the plane of a and b): C₁₁ = 249, C₁₂ = 128, C₁₃ = 144, C₂₂ = 366, C₂₃ = 88.4, C₃₃ = 365, C₄₄ = 58.1, C₅₅ = 75.2, C₆₆ = 100, C₁₅ = −20.6, C₂₅ = 12.8, C₃₅ = 8.7, C₄₆ = 20.5.", "A polycrystal, by Hill's mean: bulk modulus 188 GPa, shear modulus 81.6 GPa, Young's modulus 214 GPa, Poisson's ratio 0.31.", "Held at the hybrid's lattice and not its own, and with its atoms relaxed, r²SCAN+rVV10 gives a bulk modulus of 192 GPa and a shear modulus of 80.5 GPa."]}, "run_times": {"this_calculation": ["r²SCAN+rVV10 relaxation in a fixed cell for the elastic constants, 9 runs (10 atoms, 200 k-points): from 20 s (5 steps) to 55 s (6 steps) on 16 vCPUs, summing to 5.9 min.", "HSE06+D3 relaxation in a fixed cell for the elastic constants, 8 runs (10 atoms, 36 k-points): from 49 s (3 steps) to 2.3 min (4 steps) on 16 vCPUs, summing to 12 min.", "r²SCAN+rVV10 single point for the elastic constants, 16 runs (10 atoms): from 7 s (36 k-points) to 32 s (200 k-points) on 4 vCPUs (Intel Xeon), summing to 3.7 min.", "Together these used 5.0 vCPU-hours."]}}